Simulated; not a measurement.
{"formula": "Sc2Pd8As", "space_group": "P4/mmm", "property": "electric field gradients and quadrupole couplings", "method": {"name": "r²SCAN", "program": "dft", "known_error": "In our tests on 74 crystals, 83 quadrupole couplings of various elements lay typically 10% from the measured ones, and within 25% four times in five, though small ones can be far off."}, "notes": ["The gradients are for atoms at rest. Vzz is the tensor's principal value of largest size. A coupling is the size of eQVzz/h, for the isotope's tabulated quadrupole moment Q (Stone, IAEA, INDC(NDS)-0833, 2021). A site's number counts its element's sites in the structure's order."], "caution": "Some of these results are doubtful; see the notes after them.", "structure": {"cell": {"a": 3.999, "c": 10.913}, "sites": [["Sc", "2g", 0, 0, 0.3229], ["Pd", "2e", 0, 0.5, 0.5], ["Pd", "2h", 0.5, 0.5, 0.3201], ["Pd", "4i", 0, 0.5, 0.1376], ["As", "1c", 0.5, 0.5, 0]], "relaxed_in": "r²SCAN", "starting_structure": "a guess, made by putting other elements into another crystal's structure, and relaxing or resizing it with learned potentials"}, "values": {"sites": {"Sc": {"Vzz_1e21_V_per_m2": -0.02}, "Pd1": {"Vzz_1e21_V_per_m2": null}, "Pd2": {"Vzz_1e21_V_per_m2": null}, "Pd3": {"Vzz_1e21_V_per_m2": null}, "As": {"Vzz_1e21_V_per_m2": 2.59, "asymmetry": 0.0, "Vzz_axis": "along c", "isotope": "75As", "quadrupole_coupling_size_MHz": 19.4, "highest_NQR_line_MHz": 9.72}}}, "ground_state": {"method": "r²SCAN", "program": "dft", "energy_above_hull_meV_per_atom": 0, "magnetic_order": "none"}, "notes_on_the_results": {"notes": ["In 10²¹ V/m², Vzz comes out as −9.88 (asymmetry 0.26) at Pd1, −7.64 (asymmetry 0.00) at Pd2 and −2.21 (asymmetry 0.57) at Pd3. That isn't given as a value, since it's what is left of large parts that cancel, on which our codes have disagreed.", "By Löwdin's projections, As's p orbital along the axis of Vzz holds 1.16 electrons, and the two across it 1.19 each on average. These counts move charge from anions to cations, so they compare only between sites with like neighbours, and to about 0.03 electron. In our tests an imbalance of under 0.2 electron followed the gradient poorly.", "At Sc, a coarser mesh of k-points may change the gradient by up to a quarter, or by 0.04 × 10²¹ V/m² where it is small.", "At Sc the asymmetry comes out as 0.00, and 45Sc's coupling and highest NQR line as 0.081 and 0.017 MHz. Only Vzz is given as a value, and it shows only that the gradient is near zero, since in a metal so small a one may be mostly the k-mesh's noise."]}, "run_times": {"this_property": ["r²SCAN single point with electric field gradients (11 atoms, 1,024 k-points): 12 s on 16 vCPUs (AMD EPYC).", "r²SCAN single point with electric field gradients (11 atoms, 486 k-points): 22 s on 4 vCPUs (AMD EPYC).", "r²SCAN single point (11 atoms, 486 k-points): 31 s on 4 vCPUs (AMD EPYC).", "Together these used 6.7 vCPU-minutes."]}}